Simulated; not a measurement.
{"formula": "Ba3YFe2O8", "space_group": "P-3m1", "property": "relaxed structure and formation energy", "method": {"name": "r²SCAN+U (U = 2.5 eV on Fe)", "program": "dft", "known_error": "On oxides and halides with a U in our tests, it missed measured formation enthalpies by 0.03 eV per atom and volumes by 1% on average. Its competing phases and elements may have used any of our builds. Put on one zero, their energies agreed within 0.13 meV per atom in nine of ten, but about one magnetic run in fifty ended in another state."}, "notes": ["A learned potential took the relaxation's first steps, and DFT finished it. No distortion of lower symmetry was looked for, except any that an order of spins or orbitals brings, so the crystal may be unstable against one.", "The hull is built from a list of measured and predicted phases of these elements, in the same method. Most of those were relaxed by a learned potential and then loosely by DFT, which in a few left the potential's cell as it was.", "The energies of the metals with a U, and of O₂, F₂ and Cl₂, each have a shift that is fitted to measured formation enthalpies.", "The states at the Fermi level are averaged over about 0.1 eV.", "A label such as Ba1 counts that element's sites, in the structure's order.", "The formation energy is relative to bcc Ba, hcp Y (ferromagnetic in r²SCAN, unlike the real metal; the moments lower that metal by about 40 meV per Y atom), Fe's fitted energy and O₂'s fitted energy.", "Our list of phases has no other structure of this formula, so none was compared.", "r²SCAN+U can choose the wrong magnetic order, or give one to a crystal that really has none."], "caution": "Some of these results are doubtful; see the notes after them.", "values": {"formation_energy_eV_per_atom": -2.613, "energy_above_hull_meV_per_atom": 84, "band_gap_eV": 0.0, "states_at_fermi_level_per_eV_per_atom": 0.7, "unenhanced_sommerfeld_coefficient_mJ_per_K2_per_mol_of_atoms": 1.65, "density_g_per_cm3": 5.32, "volume_Å3_per_atom": 16.51, "magnetic_order": "ferromagnetic", "kind_of_order_is_decided_in_this_method": false, "net_moment_μB_per_formula_unit": 9.0, "dimensions_of_bonding": 3, "is_polar": false, "nearest_neighbours_Å": {"Fe–O": 1.78, "Y–O": 2.23, "Ba–O": 2.42}, "neighbours": {"Ba1": "12 O (6 at 2.97 and 6 at 3.44 Å) [distorted BaO₁₂ icosahedron]", "Ba2": "10 O (1 at 2.42, 6 at 2.98 and 3 at 3.06 Å)", "Y": "6 O at 2.23 Å [YO₆ octahedron, angles 86 to 94°]", "Fe": "4 O (1 at 1.78 and 3 at 1.86 Å) [FeO₄ tetrahedron, angles 103 to 115°]", "O1": "1 Fe at 1.78 Å and 4 Ba (1 at 2.42 and 3 at 3.44 Å)", "O2": "1 Fe at 1.86 Å, 1 Y at 2.23 Å and 4 Ba (1 at 2.97, 2 at 2.98 and 1 at 3.06 Å)"}, "shortest_distances_of_other_pairs_Å": {"Ba–Fe": 3.34, "Ba–Y": 3.63}, "lowest_mixture_of_other_formulas": [{"formula": "BaYFeO4", "space_group": "Pnma", "share_of_atoms": 0.5, "formation_energy_eV_per_atom": -2.96, "structure_is_from": "the Materials Project"}, {"formula": "Ba2FeO4", "space_group": "I4/mmm", "share_of_atoms": 0.5, "formation_energy_eV_per_atom": -2.434, "structure_is_by_analogy": true}], "energy_above_that_mixture_meV_per_atom": 84}, "structure": {"cell": {"a": 5.952, "c": 7.536}, "sites": [["Ba", "1a", 0, 0, 0], ["Ba", "2d", "1/3", "2/3", 0.3442], ["Y", "1b", 0, 0, 0.5], ["Fe", "2d", "1/3", "2/3", 0.7875], ["O", "2d", "1/3", "2/3", 0.0231], ["O", "6i", 0.1698, 0.8302, 0.6824]], "relaxed_in": "r²SCAN+U (U = 2.5 eV on Fe)", "before_relaxation": {"source": "a calculated one from the Alexandria database", "space_group": "P-3m1", "cell": {"a": 6.037, "c": 7.633}, "sites": [["Ba", "1a", 0, 0, 0], ["Ba", "2d", "1/3", "2/3", 0.344], ["Y", "1b", 0, 0, 0.5], ["Fe", "2d", "1/3", "2/3", 0.7854], ["O", "2d", "1/3", "2/3", 0.0214], ["O", "6i", 0.1694, 0.8306, 0.6813]]}}, "notes_on_the_results": {"notes": ["Another state ties with parallel spins, which are shown by convention.", "Through its 12 O, Ba1 shares faces with 6 Ba and 2 Y, edges with 6 Ba and 6 Fe, and corners with 6 Ba. Through its 10 O, Ba2 shares faces with 6 Ba, 3 Y and 1 Fe, edges with 3 Fe, and corners with 9 Ba and 1 Fe. Through its 6 O, Y shares faces with 8 Ba, and corners with 6 Fe. Through its 4 O, Fe shares a face with 1 Ba, edges with 6 Ba, and corners with 1 Ba and 3 Y.", "The Ba₂FeO₄ in the mixture lies 25 meV per atom below a measured form, which is in space group P2_1/c (COD 4318033).", "The magnetic order is undecided, since the lowest states are too close to rank with confidence.", "The gap depends on the order: in r²SCAN+U and on the same k-points, another state, with opposed spins and no net moment, has a gap of 0.26 eV.", "The Fe ions lie on a symmetry axis and, by a rough count from the net moment, may have their d level partly filled. Uniform strains that split it led to no clearly lower state, but no run started from a Jahn–Teller distortion that alternates from ion to ion. So r²SCAN+U could have missed a gap that needs such a distortion, or an order of the orbitals or charges.", "Occupations of the d shells' natural orbitals, out of 1 for each spin, with U = 2.5 eV on Fe: Fe, majority 1.00 × 2, 0.96 × 2, 0.95 and minority 0.26, 0.25 × 2, 0.15 × 2.", "The electrons with a U may settle in several states, and this is the lowest that a search found in this cell.", "Its Fermi level lies about 0.1 eV below a gap of about 2.6 eV, with 1 hole between them for every 14 atoms.", "The crystal comes out as a metal with its U, which suits insulators: a U favours moments, and an order of charges or orbitals that would open a gap can be missed."]}, "run_times": {"relaxation_and_ground_state": ["The learned potential PET-OMat, first guess at the structure, which DFT may not use (14 atoms): 17 s on 4 vCPUs (AMD EPYC).", "r²SCAN+U single point, 9 runs (14 atoms): from 11 s (144 k-points, light settings) to 33 s (144 k-points, spin-polarised, light settings) on 4 vCPUs, summing to 2.7 min.", "r²SCAN+U single point, 18 runs (spin-polarised): from 8 s (14 atoms, 100 k-points, light settings) to 3.2 min (56 atoms, 144 k-points) on 16 vCPUs, summing to 11 min.", "r²SCAN+U search for the lowest filling of the orbitals, 2 runs (14 atoms, 18 k-points, spin-polarised, light settings): 15 to 17 s each on 4 vCPUs (Intel Xeon).", "r²SCAN+U search for the lowest filling of the orbitals (56 atoms, 6 k-points, spin-polarised, light settings): 2.4 min on 16 vCPUs (AMD EPYC).", "r²SCAN+U relaxation, 6 runs (spin-polarised): from 16 s (14 atoms, 240 k-points, 5 steps) to 5.6 min (56 atoms, 40 k-points, 24 steps) on 16 vCPUs (AMD EPYC), summing to 16 min.", "r²SCAN+U single point with band energies, 2 runs (14 atoms, 576 k-points, spin-polarised): 15 s (bands at 31 k-points) and 20 s (bands at 117 k-points) on 16 vCPUs (AMD EPYC).", "Together these used 8.2 vCPU-hours."]}}